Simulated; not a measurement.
{"formula": "BaBi2F12", "space_group": "P-1", "property": "one free layer's structure and bands, and the energy to peel it off the crystal", "method": {"name": "r²SCAN+rVV10, with HSE06 for the gap that is marked so", "program": "dft", "known_error": "In our tests its exfoliation energies lay within the wide scatter of measurements for three crystals and 35% under the one measurement for a fourth, the gaps of 11 monolayers were on average a fifth narrower than tunnelling spectra give on a substrate (which itself narrows them), and the ionisation energies of three dichalcogenides were within 0.15 eV of the usual values on a substrate, so that with the narrow gaps their affinities came out 0.4 to 0.6 eV too large, while wide-gap BN's ionisation energy was 1.5 eV too small. Those tests were all without HSE06."}, "notes": ["Here k is in the reciprocal vectors of the layer's cell.", "The layer's other figures leave out spin–orbit coupling.", "The shortest contact between the crystal's layers is F–F.", "The layer was relaxed with about 14 Å of vacuum between its images, keeping its symmetry, and wasn't tested for distortions or unstable vibrations. Its cell is converged to about 0.3% by its stress, with any steps made between relaxations in fixed cells.", "The space group and the ground state are the bulk crystal's, as are the sizes of the errors in the later notes, though their warnings about the method hold for the layer too.", "The remaining notes are on the crystal's structure and ground state.", "The gap of a halide in r²SCAN+rVV10 is typically 25 to 35% too narrow, by our tests."], "caution": "Some of these results are doubtful; see the notes after them.", "structure": {"free_layer": {"layer_group_in_its_standard_setting": "p-1", "cell": {"a": 4.944, "b": 4.941, "gamma": 97.04}, "columns": ["element", "x", "y", "height_Å"], "atoms": [["Ba", 0.0, 0.0, 0.0], ["Bi", 0.432, 0.4209, -2.534], ["Bi", 0.568, 0.5791, 2.534], ["F", 0.2834, 0.581, -4.121], ["F", 0.7429, 0.2916, -3.459], ["F", 0.1955, 0.0593, -2.601], ["F", 0.6525, 0.7686, -1.937], ["F", 0.1244, 0.519, -1.307], ["F", 0.5522, 0.2545, -0.776], ["F", 0.4478, 0.7455, 0.776], ["F", 0.8756, 0.481, 1.307], ["F", 0.3475, 0.2314, 1.937], ["F", 0.8045, 0.9407, 2.601], ["F", 0.2571, 0.7084, 3.459], ["F", 0.7166, 0.419, 4.121]], "relaxed_in": "r²SCAN+rVV10"}, "bulk_crystal": {"cell": {"a": 4.957, "b": 4.97, "c": 9.002, "alpha": 102.12, "beta": 91.42, "gamma": 97.22}, "sites": [["Ba", "1a", 0, 0, 0], ["Bi", "2i", 0.4047, 0.3083, 0.7122], ["F", "2i", 0.1116, 0.4605, 0.8519], ["F", "2i", 0.1667, 0.9466, 0.7056], ["F", "2i", 0.2351, 0.406, 0.5352], ["F", "2i", 0.2933, 0.8642, 0.3908], ["F", "2i", 0.3693, 0.3193, 0.2177], ["F", "2i", 0.4555, 0.7808, 0.0888]], "relaxed_in": "r²SCAN+rVV10", "starting_structure": "a guess, made by putting other elements into another crystal's structure, and relaxing or resizing it with learned potentials"}}, "values": {"exfoliation_energy_meV_per_Å2": 19.9, "exfoliation_energy_meV_per_atom": 32, "layer_band_gap_eV": 3.74, "layer_gap_is_direct": null, "layer_least_direct_gap_eV": 3.79, "layer_least_direct_gap_at": "Γ", "layer_band_gap_hse06_eV": 5.21, "layer_band_gap_with_spin_orbit_eV": 3.78, "layer_ionisation_energy_eV": 11.07, "layer_electron_affinity_eV": 7.33, "layer_magnetic_order": "none", "layer_thickness_between_outermost_nuclei_Å": 8.24, "layer_strain_when_freed_percent": {"least": -0.6, "greatest": -0.2}, "layer_spacing_in_the_crystal_Å": 8.79, "shortest_contact_between_layers_Å": 2.73}, "ground_state": {"method": "r²SCAN+rVV10", "program": "dft", "energy_above_hull_meV_per_atom": 0, "magnetic_order": "none"}, "notes_on_the_results": {"notes": ["The layer's gap comes out indirect, with its valence top at k = (0.5, −0.5) and its conduction bottom at Γ, but by under 0.1 eV, too little for the method to settle.", "In HSE06, by the DFT code, at the same positions and without spin–orbit coupling, the layer's gap is 5.21 eV, direct or nearly so. The crystal's gap in HSE06 is 4.84 eV.", "In the DFT code's r²SCAN+rVV10, the layer's gap is 3.78 eV with spin–orbit coupling and 3.74 eV without.", "The remaining notes are on the crystal's structure and ground state.", "Learned potentials relaxed some other structures of this formula and put them higher, and DFT didn't calculate them, so one may still be lower."]}, "run_times": {"this_property": ["r²SCAN+rVV10 single point, 5 runs (15 atoms): from 6 s (100 k-points) to 9 s (25 k-points, cell with vacuum) on 16 vCPUs (AMD EPYC), summing to 39 s.", "r²SCAN+rVV10 single point (15 atoms, 16 k-points, cell with vacuum): 17 s on 4 vCPUs (AMD EPYC).", "r²SCAN+rVV10 relaxation in a fixed cell, 5 runs (15 atoms, 25 k-points, cell with vacuum): from 8 s (4 steps) to 12 s (5 steps) on 16 vCPUs (AMD EPYC), summing to 51 s.", "r²SCAN+rVV10 single point with band energies, 4 runs (15 atoms, 25 k-points, cell with vacuum): from 16 s (bands at 45 k-points) to 20 s (bands at 87 k-points) on 16 vCPUs (AMD EPYC), summing to 74 s.", "HSE06 single point with band energies (15 atoms, 16 k-points, bands at 2 k-points, cell with vacuum): 25 s on 32 vCPUs (AMD EPYC).", "HSE06 single point with band energies (15 atoms, 24 k-points, bands at 3 k-points): 24 s on 16 vCPUs (AMD EPYC).", "r²SCAN+rVV10+SOC single point with band energies (15 atoms, 16 k-points, bands at 14 k-points, cell with vacuum): 27 s on 16 vCPUs (AMD EPYC).", "Together these used 72 vCPU-minutes."]}}